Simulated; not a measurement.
{"what": "the Si 2p and O 1s XPS lines at a defect", "defect": "interstitial H", "place": "1.3 Å into the amorphous SiO₂ from interface 1, the upper (001) face of Si₀.₇₅Ge₀.₂₅ under SiO₂", "stack": "HfO₂/SiO₂ on Si₀.₇₅Ge₀.₂₅(001)", "series": ["XPS lines: interstitial H beside site 237 in a stack of HfO₂/SiO₂ on Si(001), and in stacks of the same bonding, by the channel's share of Ge", "XPS lines: interstitial H in a stack of HfO₂/SiO₂ on Si₀.₇₅Ge₀.₂₅(001), by its depth at interface 1, the upper (001) face of Si₀.₇₅Ge₀.₂₅ under SiO₂"], "model": "The clean cell has 289 atoms and is 10.9 × 10.9 Å in the plane. It repeats 16 Å of Si₀.₇₅Ge₀.₂₅, 6 Å of amorphous SiO₂, 10 Å of amorphous HfO₂ and 6 Å of amorphous SiO₂, with no vacuum. The cell is a periodic stack of 16 Å of Si₀.₇₅Ge₀.₂₅(001), at Si's r²SCAN lattice in the plane, and 10 Å of amorphous HfO₂, of about 9.5 g/cm³, with 6 Å of amorphous SiO₂ between them on each side. The alloy is ordered, and its outermost plane on each face is all Si. The channel's two faces have 24 Si–O and 4 Si–H bonds, and 2 Si–Si between their own atoms. The film has just enough oxygen to close every shell. The learned potentials NEP89 and PET-MAD melted the film and cooled it over about 160 ps, with restraints that kept the faces' chosen bonds, the layers and a small dipole, and kept it from crystallising. It was chosen from several such quenches for a clean gap and a weak field in the channel, in r²SCAN, as HfO₂/SiO₂ on Si(001), whose elements were then changed. r²SCAN made and undid 12 defects in it, to let it settle, and relaxed its atoms and its period. A real interface has many local structures, and this is only one model.", "method": "XPS binding energies by ΔSCF in VASP 6.6.1, with plane waves to 420 eV and PAW potentials, in the screened hybrid HSE06, the meta-GGA r²SCAN and the GGA PBEsol, each self-consistent. A binding energy is the total energy with one core electron taken from one atom, less the ground state's, with the atoms held. The valence electrons relax about the hole. The hole is spherical and has no spin, and the other core electrons are frozen, so there are no multiplets, spin–orbit splittings, satellites or widths. The structures were relaxed beforehand in our DFT code's HSE06. The runs have the one k-point (¼, ¼, ¼). The electron leaves the cell, and the hole's periodic images are removed by this study's own solution of Komsa and Pasquarello's model, with the layers' calculated optical permittivities. That leaves a lone hole at its nearest interface, with the thick layer on each side going on for ever, and with any layer of under 8.5 Å between them as it is. No layer has free carriers. The defect has the lowest form that a search found near its site, from starts that were built by rule or proposed by learned potentials. It's named as it was built, and its bonds show what it became. Only a few of the added and near atoms have a hole. Most near ones were picked for a bond to an added atom or for the largest change of their potential in our DFT code, so they aren't typical. Each charge has the spin that a search for lower electronic states found in our DFT code, and keeps it with the hole. Of the charges that stayed at the defect, those given are up to three that HSE06 has lowest as the Fermi level crosses the gap of Si₀.₇₅Ge₀.₂₅, with the one at its top, and the neutral one of a bare O vacancy. None under −4 was tried, and those over +4 only for some impurities and added protons. The defect's own images are removed by that model too, with static permittivities, and its cell is lined up with the clean stack at the far atoms. The PAW files are Ge_d_GW, H, Hf_sv_GW, O and Si_GW. VASP's warning from BRMIX comes once, as a charged cell's run starts from neutral atoms' densities, and is harmless there. Where mixing didn't settle, a run went on by direct minimisation, and any error from FEXCP is that first try's.", "known_errors": "Against measurements, this study's HSE06 values (r²SCAN's at metals) were off on average by 0.32 eV (28.4%) in 55 shifts of atoms at interfaces or defects (with the right sign in 50 of the 51 of 0.3 eV or more), 0.33 eV (12.1%) in 16 shifts between layers (with the right sign in 16 of the 16 of 0.3 eV or more) and 0.42 eV (42% of a typical shift of 1 eV) in 38 lines counted from another element's or from a metal's Fermi level. Our marks are 25% with nine right signs in ten for each of the first two groups, and 0.5 eV for the third. By those, the first misses. Without GeO₂'s values, whose miss led us to change Ge's PAW file, the first group was 0.29 eV (26.6%) off, and the first misses. 49 more measured values have no calculated one. A measured peak's assignment to a bonding is itself often inferred, and some were measured on another shell, as Ga's and Ge's 3d. Of the shifts in the first two groups, Si's 36 were 0.20 eV (10.8%) off; O's 12 were 0.50 eV (32.1%) off. As a test of the frozen core, HSE06's shifts between gas molecules were set against all-electron ΔSCF in PySCF: Si 2p was, on average over 5 shifts, 0.26 eV (12%) too large; O 1s was, on average over 15 shifts, 0.02 eV (1%) off. In r²SCAN, a cell of twice the area moved six shifts in three clean stacks by up to 0.04 eV (4% of a shift of 1 eV), and a 4 × 4 mesh of k-points by up to 0.01. A shift between two layers includes this model's interface dipole. Its error can only be judged from the band offsets, which have the functional's own error too. In our DFT code's HSE06 its barrier for holes from amorphous HfO₂ into amorphous SiO₂, as a mean over its interfaces, is 0.54 eV (53%) under the median of 2 laboratories' measurements. Over this study's defects the size checks average 0.02, 0.03 and 0.07 eV at charges 0, ±1 and ±2 (about 9, 3 and 6% of the initial-state changes), though far-reaching forms have none. At ±3 and ±4, where few have one, the correction for the defect's images averages 0.4 eV (25%). No higher charge has one, so those are the least sure. ", "notes": ["With the defect in charge −1, Si138 lies 1.3 Å from its own site in the clean stack; 4 bonds beyond the defect's own atoms have formed or broken, so the changes include a rearrangement of the stack.", "A hole and its periodic images can pull an empty level under the filled ones, and the lowest state then has electrons in that level, which sudden photoemission need not put there. Where that happened or was likely, or the run didn't settle, the value is instead that of the state which direct minimisation reaches from the ground state's orbitals, with no empty bands, of which VASP warns. That is so in r²SCAN and PBEsol for O212 in the clean stack, O247 in the clean stack and O142 in the clean stack, and in PBEsol for Si138 in the clean stack."], "conventions": "A shift is positive where the binding energy is higher, and counts from a layer's mean line in the clean stack: Si 2p from that of the Si₀.₇₅Ge₀.₂₅ and O 1s from that of the amorphous SiO₂ between interfaces 1 and 2. A mean line is that of the layer's regular inner atoms, with their mean initial state and the mean screening of up to three of them. A shift's initial-state part is that of the core's Kohn–Sham level in the ground state, and its final-state part is the rest, which comes from how the hole is screened. Each binding energy is calculated as a difference from the same line in a gas, and put on an absolute scale by the measured Si 2p at 107.3 eV in SiH₄ (as given in Ozaki, arXiv:1607.05544, 2016) and O 1s at 539.9 eV in H₂O (as given in Huang, J. Chem. Theory Comput., 20, 7990, 2024). A shift uses no measured value. The valence edge of Si₀.₇₅Ge₀.₂₅ is its bulk's, at the layer's middle in the clean stack, in each functional's own bands, and a crystal's includes spin–orbit coupling. Its distance from this cell's last filled level is our DFT code's, with r²SCAN's for PBEsol. A measurement from the Fermi level is higher by that level's height over the edge. An IAO charge is an atom's charge in our DFT code's intrinsic atomic orbitals, in HSE06, without the hole. Atoms keep their numbers in the clean stack. A depth counts from the plane that divides two layers, which an interface's own atoms can lie on either side of. Interface 1 is the upper (001) face of Si₀.₇₅Ge₀.₂₅ under SiO₂. Interface 2 is the first interface of SiO₂ with HfO₂. Interface 3 is the second interface of SiO₂ with HfO₂. Interface 4 is the lower (001) face of Si₀.₇₅Ge₀.₂₅ under SiO₂. Added atoms follow the last. A change is an atom's binding energy with the defect, less its own in the clean stack. Places in Å count from the defect's centre, with z across the layers. In the model of the images the defect is three Gaussian charges of either sign, at that centre and 4 Å above and below it, which add up to its own and are fitted to the far atoms' levels.", "mean_lines_of_the_clean_stack": [{"line": "Si 2p", "layer": "Si₀.₇₅Ge₀.₂₅", "inner_atoms": 48, "of_which_a_hole_counts_in_the_mean": 1, "shift_eV": "the zero", "Si 2p binding energy from the valence edge of Si₀.₇₅Ge₀.₂₅, eV": {"HSE06": 99.41, "r²SCAN": 99.54, "PBEsol": 99.83}, "standard_deviation_of_their_initial_state_shifts_in_PBEsol_eV": 0.08, "slope_of_the_layer's_initial_state_shifts_along_z_in_PBEsol_eV_per_nm": 0.04, "part of the line that is screening by the other layers, in the continuum model, eV": 0.02}, {"line": "Si 2p", "layer": "amorphous SiO₂ between interfaces 1 and 2", "inner_atoms": 9, "of_which_a_hole_counts_in_the_mean": 3, "shift_eV": {"HSE06": 3.74, "r²SCAN": 3.82, "PBEsol": 3.44}, "Si 2p binding energy from the valence edge of Si₀.₇₅Ge₀.₂₅, eV": {"HSE06": 103.14, "r²SCAN": 103.36, "PBEsol": 103.27}, "standard_deviation_of_their_initial_state_shifts_in_PBEsol_eV": 0.21, "slope_of_the_layer's_initial_state_shifts_along_z_in_PBEsol_eV_per_nm": -0.34, "part of the line that is screening by the other layers, in the continuum model, eV": -0.55}, {"line": "O 1s", "layer": "amorphous SiO₂ between interfaces 1 and 2", "inner_atoms": 14, "of_which_a_hole_counts_in_the_mean": 3, "shift_eV": "the zero", "O 1s binding energy from the valence edge of Si₀.₇₅Ge₀.₂₅, eV": {"HSE06": 532.23, "r²SCAN": 532.53, "PBEsol": 532.67}, "standard_deviation_of_their_initial_state_shifts_in_PBEsol_eV": 0.16, "slope_of_the_layer's_initial_state_shifts_along_z_in_PBEsol_eV_per_nm": -0.34, "part of the line that is screening by the other layers, in the continuum model, eV": -0.55}, {"line": "O 1s", "layer": "amorphous HfO₂", "inner_atoms": 27, "of_which_a_hole_counts_in_the_mean": 3, "shift_eV": {"HSE06": -1.34, "r²SCAN": -1.39, "PBEsol": -1.31}, "O 1s binding energy from the valence edge of Si₀.₇₅Ge₀.₂₅, eV": {"HSE06": 530.89, "r²SCAN": 531.14, "PBEsol": 531.36}, "standard_deviation_of_their_initial_state_shifts_in_PBEsol_eV": 0.23, "slope_of_the_layer's_initial_state_shifts_along_z_in_PBEsol_eV_per_nm": 0.02, "part of the line that is screening by the other layers, in the continuum model, eV": 0.01}, {"line": "Si 2p", "layer": "amorphous SiO₂ between interfaces 3 and 4", "inner_atoms": 8, "of_which_a_hole_counts_in_the_mean": 3, "shift_eV": {"HSE06": 3.93, "r²SCAN": 4.02, "PBEsol": 3.61}, "Si 2p binding energy from the valence edge of Si₀.₇₅Ge₀.₂₅, eV": {"HSE06": 103.34, "r²SCAN": 103.55, "PBEsol": 103.44}, "standard_deviation_of_their_initial_state_shifts_in_PBEsol_eV": 0.53, "slope_of_the_layer's_initial_state_shifts_along_z_in_PBEsol_eV_per_nm": -0.11, "part of the line that is screening by the other layers, in the continuum model, eV": -0.56}, {"line": "O 1s", "layer": "amorphous SiO₂ between interfaces 3 and 4", "inner_atoms": 16, "of_which_a_hole_counts_in_the_mean": 3, "shift_eV": {"HSE06": 0.05, "r²SCAN": 0.04, "PBEsol": 0.03}, "O 1s binding energy from the valence edge of Si₀.₇₅Ge₀.₂₅, eV": {"HSE06": 532.28, "r²SCAN": 532.57, "PBEsol": 532.7}, "standard_deviation_of_their_initial_state_shifts_in_PBEsol_eV": 0.33, "slope_of_the_layer's_initial_state_shifts_along_z_in_PBEsol_eV_per_nm": -0.11, "part of the line that is screening by the other layers, in the continuum model, eV": -0.55}], "the_same_atoms_in_the_clean_stack": [{"atom": "Si138", "place": "1.8 Å into the amorphous SiO₂ from interface 2", "bonds_angstrom": {"O289": 1.604, "O164": 1.607, "O262": 1.631, "O201": 1.635}, "iao_charge": 1.8, "Si 2p shift, eV": {"HSE06": 3.4, "r²SCAN": 3.48, "PBEsol": 3.12}, "parts_of_PBEsol's_shift_eV": {"initial_state": 1.08, "final_state": 2.04}}, {"atom": "O156", "place": "2.1 Å into the amorphous SiO₂ from interface 2", "bonds_angstrom": {"Si189": 1.595, "Si254": 1.628}, "bond_angles_degrees": [137], "iao_charge": -0.92, "O 1s shift, eV": {"HSE06": 0.09, "r²SCAN": 0.08, "PBEsol": 0.07}, "parts_of_PBEsol's_shift_eV": {"initial_state": -0.02, "final_state": 0.09}}], "with_the_defect": [{"charge": "−1", "net_spin_moment_mu_B": 0, "Fermi levels at which our DFT code's HSE06 has it lowest of the charges that stayed at the defect, in eV over the valence edge of Si₀.₇₅Ge₀.₂₅ where that layer comes nearest, in a gap of 0.91 eV": [0.01, 0.91], "place": "2.2 Å into the amorphous SiO₂ from interface 1", "new_bonds_angstrom": {"Si138–H290": 1.46, "Hf140–O164": 1.94, "Hf239–O286": 2.16}, "broken_bonds_angstrom": {"Si138–O164": 3.2, "O139–Hf140": 3.31}, "atoms_with_a_hole": [{"atom": "Si138", "which": "bonded to the added H", "place": "2.9 Å into the amorphous SiO₂ from interface 2", "bonds_angstrom": {"H290": 1.464, "O289": 1.611, "O262": 1.62, "O201": 1.624}, "iao_charge": 1.56, "Si 2p shift, eV": {"HSE06": 2.91, "r²SCAN": 3.0, "PBEsol": 2.69}, "parts_of_PBEsol's_shift_eV": {"initial_state": 0.62, "final_state": 2.07}, "change_eV": {"HSE06": -0.49, "r²SCAN": -0.48, "PBEsol": -0.44}, "parts_of_PBEsol's_change_eV": {"initial_state": -0.46, "final_state": 0.02}}, {"atom": "O156", "which": "4.0 Å from the defect's centre", "place": "2.1 Å into the amorphous SiO₂ from interface 2", "bonds_angstrom": {"Si189": 1.606, "Si254": 1.624}, "bond_angles_degrees": [137], "iao_charge": -0.93, "O 1s shift, eV": {"HSE06": -0.14, "r²SCAN": -0.15, "PBEsol": -0.14}, "parts_of_PBEsol's_shift_eV": {"initial_state": -0.24, "final_state": 0.1}, "change_eV": {"HSE06": -0.23, "r²SCAN": -0.22, "PBEsol": -0.21}, "parts_of_PBEsol's_change_eV": {"initial_state": -0.22, "final_state": 0.01}}], "near_atoms_angstrom": {"H290": [0.0, 0.0, 0.0], "Si138": [-0.52, 0.63, 1.22], "O262": [0.68, 0.73, 2.31], "O201": [-1.82, -0.2, 1.73], "O289": [-0.97, 2.15, 0.93], "O107": [0.51, -2.29, -1.04], "O100": [2.75, -0.04, -1.38], "O242": [0.55, -2.64, 1.62], "O105": [-0.26, 2.75, -1.54], "Si175": [1.37, -2.84, 0.23], "Si251": [-0.6, 3.34, -0.06], "O205": [2.78, -2.05, 0.26], "H104": [-3.16, 0.54, -1.31], "Si96": [-0.19, -2.5, -2.5], "Si275": [3.72, -0.92, -0.4], "Si189": [1.84, 1.51, 3.09], "O156": [2.96, 1.85, 1.99]}, "PBEsol's initial-state changes of the near atoms' lines, with no hole, eV": {"Si138 2p": -0.46, "O262 1s": -0.11, "O201 1s": -0.15, "O289 1s": -0.19, "O107 1s": -0.1, "O100 1s": -0.05, "O242 1s": -0.25, "O105 1s": -0.16, "Si175 2p": -0.22, "Si251 2p": -0.29, "O205 1s": -0.12, "Si96 2p": -0.08, "Si275 2p": -0.07, "Si189 2p": -0.11, "O156 1s": -0.22}}], "agreement_of_the_functionals_on_the_changes": {"margin": 0.1, "all methods": {"on_each_atom's_sign": {"agree": 2, "disagree": 0}, "on_each_pair's_order": {"agree": 1, "disagree": 0}}, "r²SCAN against HSE06": {"on_each_atom's_sign": {"agree": 2, "disagree": 0}, "on_each_pair's_order": {"agree": 1, "disagree": 0}, "mean_difference": 0.01, "mean_absolute_difference_as_percent_of_the_mean_size": 2.8, "mean_absolute_difference_in_changes_between_atoms_as_percent_of_their_mean_size": 0.0}, "PBEsol against HSE06": {"on_each_atom's_sign": {"agree": 2, "disagree": 0}, "on_each_pair's_order": {"agree": 1, "disagree": 0}, "mean_difference": 0.035, "mean_absolute_difference_as_percent_of_the_mean_size": 9.7, "mean_absolute_difference_in_changes_between_atoms_as_percent_of_their_mean_size": 11.5}}, "median minutes for one hole on 32 CPUs, with each functional starting from the last one's orbitals": {"PBEsol": 16.1, "r²SCAN": 12.7, "HSE06": 83.3}, "run_times": ["single points of the ground state in VASP, in PBEsol, then r²SCAN, then HSE06, 2 runs (289 to 290 atoms): 5,301 to 5,831 s each on 32 vCPUs (AMD EPYC).", "single points with a core hole in VASP, in PBEsol, then r²SCAN, then HSE06, 20 runs (289 to 290 atoms): 3,864 to 10,759 s each on 32 vCPUs (AMD EPYC, Intel Xeon).", "single points with a core hole and no empty bands in VASP, from PBEsol's ground state, in PBEsol, then r²SCAN, 3 runs (289 atoms): 1,570 to 3,064 s each on 32 vCPUs (AMD EPYC, Intel Xeon).", "single points with a core hole and no empty bands in VASP, from PBEsol's ground state, in PBEsol (289 atoms): 1,137 s on 32 vCPUs (AMD EPYC)."]}